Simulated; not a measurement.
{"formula": "MnO2", "space_group": "P4_2/m", "property": "effective masses", "method": {"name": "r²SCAN+U without spin–orbit coupling or phonons, as the bare bands' conductivity masses, averaged over each edge's carriers at 300 K", "program": "The DFT code and BoltzTraP2 26.3.1"}, "notes": ["A carrier's mass is the harmonic mean over directions.", "The distance to the next band is the least at one k-point, among the states within 0.1 eV of the edge.", "The moments are held in their order, which a real crystal may have lost at 300 K. Another order, even of nearly the same energy, can halve or double a heavy mass.", "These masses can depend strongly on the U, and with the same U two codes differed by a quarter in one of our tests. Real carriers in such a crystal may hop as small polarons, which are left out.", "The remaining notes are on the crystal's structure and ground state.", "In our tests on oxides, the gap in r²SCAN with a U missed measured ones by 0.5 eV on average, and was about as often too wide as too narrow.", "r²SCAN+U can choose the wrong magnetic order, or give one to a crystal that really has none."], "caution": "Some of these results are doubtful; see the notes after them.", "values": {"electron_mass_mₑ": 2.1, "electron_masses_by_direction_mₑ": {"in the ab plane": 2.7, "along c": 1.5}, "electron_density_of_states_mass_mₑ": 1.9, "effective_density_of_conduction_states_at_300_K_per_cm3": 6.6e+19, "conduction_bottom_at": "X", "distance_to_the_next_conduction_band_of_its_spin_eV": 0.09, "hole_mass_mₑ": 5.1, "hole_masses_by_direction_mₑ": {"in the ab plane": 5.3, "along c": 4.7}, "hole_density_of_states_mass_mₑ": 4.3, "effective_density_of_valence_states_at_300_K_per_cm3": 2.3e+20, "valence_top_at": "X", "distance_to_the_next_valence_band_of_its_spin_eV": 0.08}, "structure": {"cell": {"a": 9.344, "c": 2.864}, "sites": [["Mn", "2c", 0, 0.5, 0], ["Mn", "4j", 0.2341, 0.0175, 0], ["O", "4j", 0.0842, 0.1525, 0], ["O", "4j", 0.1121, 0.6703, 0], ["O", "4j", 0.4049, 0.9051, 0]], "relaxed_in": "r²SCAN+U (U = 1.7 eV on Mn)", "starting_structure": "a calculated one from the Materials Project"}, "ground_state": {"method": "r²SCAN+U", "program": "dft", "energy_above_hull_meV_per_atom": 27, "magnetic_order": "antiferromagnetic"}, "notes_on_the_results": {"notes": ["The remaining notes are on the crystal's structure and ground state.", "The crystal lies 27 meV per atom above another structure of this formula, a measured one (COD 1514234) in space group P4_2/mnm."], "on_the_method": {"known_error": "We have no test on magnets or on bands as narrow as its holes', whose masses depend strongly on the functional and the U, and whose real carriers often hop as small polarons."}}, "run_times": {"this_property": ["r²SCAN+U single point with band energies, 5 runs (18 atoms, 144 k-points, spin-polarised): from 18 s (bands at 72 k-points) to 40 s (bands at 320 k-points) on 16 vCPUs (AMD EPYC), summing to 2.4 min.", "BoltzTraP2, band interpolation and Boltzmann transport (18 atoms, 14 bands, 314 irreducible k-points): 8 s on 4 vCPUs (Intel Xeon).", "Together these used 39 vCPU-minutes."]}}